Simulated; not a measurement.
{"formula": "Rb2Zn3S4", "space_group": "Ibam", "property": "effective masses", "method": {"name": "r²SCAN without spin–orbit coupling or phonons, as the bare bands' conductivity masses, averaged over each edge's carriers at 300 K", "program": "The DFT code and BoltzTraP2 26.3.1", "known_error": "In our tests against HSE06 with spin–orbit coupling, r²SCAN's mean masses were 8% off for the electrons of 12 semiconductors and 13% off for the holes of nine, which were mostly too light."}, "notes": ["A carrier's mass is the harmonic mean over directions.", "The distance to the next band is the least at one k-point, among the states within 0.1 eV of the edge.", "The remaining notes are on the crystal's structure and ground state.", "The gap in r²SCAN is typically 20 to 30% too narrow, by our tests."], "structure": {"cell": {"a": 5.747, "b": 11.108, "c": 13.54}, "sites": [["Rb", "8j", 0.2337, 0.379, 0], ["Zn", "4a", 0, 0, 0.25], ["Zn", "8g", 0, 0.2754, 0.25], ["S", "16k", 0.2218, 0.1326, 0.1517]], "relaxed_in": "r²SCAN", "starting_structure": "a calculated one from the Materials Project"}, "values": {"electron_mass_mₑ": 0.28, "electron_masses_by_direction_mₑ": {"along a": 0.27, "along b": 0.28, "along c": 0.29}, "electron_density_of_states_mass_mₑ": 0.27, "effective_density_of_conduction_states_at_300_K_per_cm3": 3.6e+18, "conduction_bottom_at": "Γ", "distance_to_the_next_conduction_band_eV": 0.73, "hole_mass_mₑ": 2.3, "hole_masses_by_direction_mₑ": {"along a": 1.7, "along b": 2.0, "along c": 4.3}, "hole_density_of_states_mass_mₑ": 4.6, "effective_density_of_valence_states_at_300_K_per_cm3": 2.5e+20, "valence_top_at": "Γ", "distance_to_the_next_valence_band_eV": 0.0}, "ground_state": {"method": "r²SCAN", "program": "dft", "energy_above_hull_meV_per_atom": 0, "magnetic_order": "none"}, "run_times": {"this_property": ["r²SCAN single point with band energies, 6 runs (18 atoms, 24 k-points): from 9 s (bands at 30 k-points) to 25 s (bands at 261 k-points) on 16 vCPUs (AMD EPYC), summing to 2.0 min.", "BoltzTraP2, band interpolation and Boltzmann transport (18 atoms, 6 bands, 569 irreducible k-points): 14 s on 4 vCPUs (AMD EPYC).", "Together these used 33 vCPU-minutes."]}}